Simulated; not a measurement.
{"step": "SiH2N(CH3)2* → N(CH3)2* + SiH2*", "face": "CoSi(100)", "about": "Part of a network of reactions for the thermal atomic layer deposition of CoSi on itself. The slab was cut from the crystal at rev-vdW-DF2's lattice (a = 4.419 Å), and is 7.5 Å thick, with its lowest 50% of atoms held and Co and Si outermost. In rev-vdW-DF2 it had the lowest surface energy, by only 1 to 3%, of 29 endings of 6 low-index faces that aren't polar, each in its smallest cell, at chemical potentials midway between those of the film's equilibria with its two neighbouring solids. In rev-vdW-DF2's tests of this slab with Cl, CO and an adatom, a finer k-mesh than the energies' moved an energy of adsorption by up to 0.008 eV (0.5%), a wider cell (where the site was the same) by 0.005 eV (0.3%), and more held layers by 0.01 eV (0.7%), where the percentages are of those energies' mean size. The clean slab has no moment in rev-vdW-DF2, but r²SCAN+rVV10 has a magnetic state that is 20 meV an atom lower, which isn't used.", "method": "Plane-wave PAW DFT in our DFT code. rev-vdW-DF2 made the structures and vibrations, from starts that learned potentials proposed, and r²SCAN+rVV10, optB88-vdW and RPBE are single points on those structures. optB88-vdW is close kin to rev-vdW-DF2, so their agreement shows little, and RPBE has no dispersion, so it binds large fragments too weakly. A star marks what is adsorbed. Each fragment is alone in its cell on a clean face, where a film that grows is crowded and rough. Energies are electronic, with no zero-point energy unless they say so. The slab is Co48Si48, with its lowest 48 atoms held, in a cell of 1.17 nm² by 25 Å, with a dipole correction. Its k-mesh is 2×2 shifted for structures and 3×3 for energies, which are extrapolated from a Gaussian smearing of 0.2 eV. Each energy had a search for lower electronic states. rev-vdW-DF2's also tested for a magnet, and the other methods have spin only where it found one. Wavenumbers are with the slab held still, so by the reduced mass the stretch of a bond to one of its atoms is too low, by up to about half where that atom is much the lighter. Reactants and products are each at their lowest found, and apart, from runs that aren't among those timed here. Atoms count as bonded within 1.22 times the sum of their covalent radii plus 0.1 Å, and hollows of different stacking aren't told apart.", "search": "The learned potential PET-MAD began 18 scans and 40 guesses with the bonds half made, and refined the lowest, which it also tried at 24 other places. Another learned potential climbed from 32 copies of the lowest tops. DFT tried 4 of the lowest paths, and a lower one may exist. Moves between sites and conformers are taken to be faster than the step. One calculator jumped between all these structures, which is the likely cause of any warning on its trajectory's energy.", "known_errors": ["Against 15 barriers of small molecules on Ru, Rh, Ir and NiAl, derived from measurements (three are those of functionals that match molecular beams, one of them RPBE), the mean absolute error was 0.41 eV (46% of the mean size) in rev-vdW-DF2, 0.50 (55%) in r²SCAN+rVV10, 0.35 (39%) in optB88-vdW and 0.16 (18%) in RPBE. On average rev-vdW-DF2 put the 7 from the gas 0.56 eV (77%) too low, the 5 splittings on the surface 0.29 eV (31%) too low and the 3 recombinations 0.28 eV (22%) too high. In rev-vdW-DF2, 29 differences between them of over 0.2 eV (0.87 on average) were 58% off, and 86% had the right sign. So rev-vdW-DF2 missed our pass mark (0.2 eV and 25%, with differences under 50% off and 85% right in sign). RPBE met it. Trends between faces are barely tested. No measured case had a halogen, a precursor or a large ligand, or was on Mo or a silicide.", "A random 162 steps were searched again on PET-MAD alone, about three times as hard and from another seed. In rev-vdW-DF2 its top was over 0.1 eV lower (about 14% of a typical barrier) in 24, and that much higher in 11. Only 10 of the lower ones were converged saddles that lead to the products, and those were at most 0.5 eV lower.", "As a test of the program alone, VASP made r²SCAN+rVV10 single points on the same structures for 1099 steps of smaller fragments without spin. Its barriers differed from our DFT code's by a mean 0.004 eV (0.6% of their mean size), and by at most 0.03."], "outcome": "The top is a saddle that was converged on DFT's forces, with a negative curvature along its mode. DFT relaxations from its two sides gave the structures before and after it. Those could stop at 0.05 eV/Å, so either may be a shelf and no true minimum.", "top_above_the_reactants_eV": {"r²SCAN+rVV10": 1.46, "RPBE": 1.17}, "reaction_energy_eV": {"rev-vdW-DF2": 0.28, "r²SCAN+rVV10": 0.29, "optB88-vdW": 0.27, "RPBE": 0.19, "range": "0.10 eV, 39% of their mean size (0.02 eV without RPBE)", "signs": "agree"}, "rates": {"about": "By transition-state theory, at kT/h over the highest in free energy of the top and the two sides, with no tunnelling, diffusion or count of equivalent paths. Where two fragments meet, a constant is per site, and is to be multiplied by both coverages. The adsorbate's atoms vibrate harmonically on a rigid slab, with imaginary modes and those under 50 cm⁻¹ raised to that, which understates the entropy of what is loosely bound.", "°C": [200, 300, 400], "forward": {"rev-vdW-DF2_zero_point_change_to_the_top_eV": -0.12, "rev-vdW-DF2_prefactor_over_the_top_at_300_°C_per_s": "1.0e+14", "log10_rate_constant_per_s": {"rev-vdW-DF2": [3.6, 5.3], "r²SCAN+rVV10": [-0.4, 2.2, 4.1], "optB88-vdW": [3.7, 5.3], "RPBE": [2.7, 4.8, 6.3], "range_without_RPBE": [1.7, 1.5, 1.2]}}, "backward": {"rev-vdW-DF2_zero_point_change_to_the_top_eV": -0.08, "rev-vdW-DF2_prefactor_over_the_top_at_300_°C_per_s": "4.2e+13", "log10_rate_constant_per_s": {"rev-vdW-DF2": [3.5, 5.4, 6.7], "r²SCAN+rVV10": [2.0, 4.1, 5.6], "optB88-vdW": [3.5, 5.3, 6.6], "RPBE": [3.9, 5.7, 6.9], "range_without_RPBE": [1.5, 1.1]}}}, "in_rev-vdW-DF2": {"apart": {"SiH2N(CH3)2*": "N to 1 Si; Si to 2 Co and 2 Si; H to 1 Co", "N(CH3)2*": "N to 1 Co and 1 Si", "SiH2*": "Si to 2 Co and 1 Si; H to 1 Co"}, "along_the_path": {"before": {"eV_against_the_top_on_the_structures_mesh": -1.06, "parting_N5–Si10_Å": 1.88, "bonded": "N to 1 Co; Si to 2 Co and 1 Si; H to 1 Co"}, "top": {"eV_against_the_top_on_the_structures_mesh": 0.0, "parting_N5–Si10_Å": 2.97, "bonded": "N to 1 Co; Si to 2 Co and 3 Si; H to 1 Co"}, "after": {"eV_against_the_top_on_the_structures_mesh": -0.14, "parting_N5–Si10_Å": 3.93, "bonded": "N to 1 Co; Si to 3 Co and 2 Si; H to 1 Co"}}, "at_the_top": {"bonds_to_the_slab_Å": {"N5–Co(s)": [1.88], "Si10–Co(s)": [2.21, 2.26], "Si10–Si(s)": [2.59, 2.6, 2.79], "H12–Co(s)": [1.53]}, "own_bonds_Å": {"C1–N5": 1.45, "N5–C6": 1.45, "Si10–H11": 1.49}, "bader_charge_e": -0.07, "bader_charges_e": {"C1": 0.33, "N5": -0.98, "C6": 0.34, "Si10": 1.09}, "work_function_eV": {"clean": 4.79, "with_it": 4.36}, "d_band_centre_of_the_bonded_atoms_when_clean_eV": -1.15, "largest_move_of_a_slab_atom_Å": 0.21, "wavenumbers_cm-1": "182i 71 78 101 157 196 227 246 266 280 322 387 428 451 518 642 921 1021 1043 1059 1144 1193 1376 1395 1406 1414 1423 1435 1801 2128 2837 2842 2900 2902 2946 2971", "structure_Å": "C1 0.00 0.00 2.69; H2 -0.22 0.53 3.63; H3 0.54 -0.94 2.94; H4 0.69 0.62 2.09; N5 -1.22 -0.27 1.96; C6 -2.26 -0.78 2.84; H7 -1.99 -1.79 3.22; H8 -2.40 -0.12 3.71; H9 -3.22 -0.88 2.32; Si10 -2.20 2.42 1.20; H11 -1.85 2.45 2.65; H12 -4.11 2.58 1.59; Co(s) -1.12 -0.73 0.13; Co(s) -1.65 1.73 -0.88; Si(s) -2.72 4.10 -0.71; Si(s) -3.29 0.21 -0.10; Si(s) -0.09 3.39 0.05; Co(s) -4.10 2.40 0.06"}}, "notes": ["Past the top further bonds part, to give N(CH3)2* + SiH* + H*, so the path doesn't end at the equation's products, and any backward rate follows only from detailed balance."], "run_times": ["a search for a fragment's poses with the learned potential PET-MAD (108 atoms): 837 s on 16 vCPUs (AMD EPYC).", "a search for a step's saddles with the learned potential PET-MAD (108 atoms): 1,800 s on 16 vCPUs (AMD EPYC).", "rev-vdW-DF2 search for a saddle and its ends in our DFT code, with the learned potential PET-MAD choosing the steps, 2 runs (108 atoms): 238 to 2,480 s each on 16 vCPUs (AMD EPYC).", "rev-vdW-DF2 relaxation of a slab in our DFT code (96 atoms): 26 s on 16 vCPUs (AMD EPYC).", "rev-vdW-DF2 single point on a slab in our DFT code, with a search for lower electronic states, 3 runs (96 to 108 atoms): 18 to 940 s each on 16 vCPUs (AMD EPYC).", "r²SCAN+rVV10 single point on a slab in our DFT code, with a search for lower electronic states, 2 runs (96 to 108 atoms): 173 to 293 s each on 16 vCPUs (AMD EPYC).", "optB88-vdW single point on a slab in our DFT code, with a search for lower electronic states, 2 runs (96 to 108 atoms): 42 to 82 s each on 16 vCPUs (AMD EPYC).", "RPBE single point on a slab in our DFT code, with a search for lower electronic states, 2 runs (96 to 108 atoms): 36 to 77 s each on 16 vCPUs (AMD EPYC).", "searches for saddles and their ends with a learned potential, and not DFT (108 atoms): 38 s on one shared H100.", "rev-vdW-DF2 force constants of an adsorbate by finite differences in our DFT code, 2 runs (108 atoms): 850 to 970 s each on 16 vCPUs (AMD EPYC)."]}